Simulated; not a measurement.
{"material": "rutile TiO₂ with 1 La for Ti and 1 Sb for Ti in 8 formula units, in the lowest arrangement found, stress-free", "wanted": "its energy against competing phases", "series": ["rutile TiO₂ with 1 M for Ti and 1 Sb for Ti in 8 formula units, in the lowest arrangement found, stress-free: M changes", "rutile TiO₂ with 1 La for Ti in 8 formula units, made neutral, in the lowest arrangement found, stress-free: what makes it neutral changes", "rutile TiO₂ with 1 La for Ti and 1 M for Ti in 8 formula units, in the lowest arrangement found, stress-free: M changes", "rutile TiO₂ with n times 1 La for Ti and 1 Sb for Ti, in the lowest arrangement found, stress-free: the share changes"], "method": "Plane-wave PAW DFT in VASP 6.6.1 (a patched build, r10), at 0 K and without spin, in a neutral periodic cell, Ti₆LaSbO₁₆. It has a cutoff of 600 eV, mostly the GW potentials, a correction for Pulay stress, and 16 k-points, moved a quarter of a step off Γ. The learned potential PET-MAD relaxed all 4 distinct arrangements of the added and missing atoms. It then searched for distortions from 37 shaken starts, and PBEsol relaxed its lowest 2 minima and went on from the lowest. As the cell repeats, its added Sb and La atoms form endless sheets of sites under 4.7 Å apart. Each functional relaxed the atoms and the lattice itself, and went on downhill wherever a vibration at Γ was unstable, alone or with a strain, whose stiffness was taken from the learned potential. So only distortions with this cell's period were tried. Each other phase has its own search and relaxations, in a cell and on a k-mesh of its own. The α-PbO₂-type cell had no test of its vibrations in DFT. HSE06's energies are for the r²SCAN+rVV10 structures, as PBEsol's on a fine k-mesh plus the hybrid's change from it on a coarse one.", "definitions": "A formula unit is that of the undoped host, TiO₂, with its share of any added or missing atoms. Energies have no zero-point or thermal part, and no surfaces. A cell's framework is the bonds of the cations on Ti's sites, up to 1.3 times each one's mean length. The cell counts as its phase while it keeps most of the ideal framework's bonds, gains few others, and keeps roughly its shape, so it may be tilted, distorted, or rebuilt around a dopant. Coordinations are Hoppe's effective ones.", "known_errors": ["Against measurements, where the first method is judged by marks that were set beforehand.", "The enthalpy from undoped rutile to anatase, brookite and α-PbO₂-type TiO₂, in r²SCAN+rVV10, PBEsol, the LDA and HSE06: 3 changes are off by 169%, 287%, 240% and 305% of their mean size (mark 50%); the sign is right in 0, 0, 0 and 0 of 3 (mark 100%). That misses.", "Every method here puts undoped anatase, brookite and α-PbO₂-type TiO₂ below rutile, though all three are measured to lie above it.", "In four cases, finer k-meshes moved these energies by up to 1.5 meV per formula unit (6% of that difference), and HSE06's by up to 4 meV (1% of that one).", "A doped cell is one arrangement, and not an average over them. So the arrangement, and the cell's shape, can decide the sign of a change, and of a trend with the share.", "The learned potential slightly favours polar forms. Of the first 135 cells that were searched again from another seed, two ended lower, by 1 and 4 meV per formula unit. "], "the anatase phase's energy over the rutile one's, in meV per formula unit": {"r²SCAN+rVV10": -9.9, "PBEsol": -53.9, "LDA": -34.3, "HSE06": -94.4, "methods_agree_on_the_sign": "yes"}, "the α-PbO₂-type phase's energy over the rutile one's, in meV per formula unit": {"r²SCAN+rVV10": -93.4, "PBEsol": -70.4, "LDA": -112.5, "HSE06": -40.8, "methods_agree_on_the_sign": "yes"}, "changes": {"from": "rutile TiO₂, stress-free", "the anatase phase's energy over the rutile one's, in meV per formula unit": {"r²SCAN+rVV10": -5.6, "PBEsol": 8.9, "LDA": 0.3, "HSE06": -3.1, "methods_agree_on_the_sign": "no"}, "the α-PbO₂-type phase's energy over the rutile one's, in meV per formula unit": {"r²SCAN+rVV10": -66.8, "PBEsol": -48.0, "LDA": -84.0, "HSE06": -34.6, "methods_agree_on_the_sign": "yes"}}, "each_phase_in_r²SCAN+rVV10": {"rutile": {"space_group": "C2", "a_b_c_A": [4.717, 4.717, 3.154], "volume_per_formula_unit_A3": 34.99, "mean_bond_A_and_coordination": {"Ti": [1.912, 5.0], "Sb": [2.004, 6.0], "La": [2.344, 5.8]}, "framework's_bonds": {"ideal": 48, "lost": 2, "new": 2}, "largest_shift_from_an_ideal_site_A": 0.51, "HSE06_gap_eV": 3.87}, "anatase": {"space_group": "P1", "a_b_c_A": [3.781, 3.861, 10.433], "volume_per_formula_unit_A3": 38.07, "mean_bond_A_and_coordination": {"Ti": [1.932, 5.4], "La": [2.345, 5.6], "Sb": [1.975, 6.0]}, "framework's_bonds": {"ideal": 48, "lost": 1, "new": 0}, "largest_shift_from_an_ideal_site_A": 0.76, "HSE06_gap_eV": 3.65}, "α-PbO₂-type": {"space_group": "C2", "a_b_c_A": [4.628, 5.609, 5.057], "volume_per_formula_unit_A3": 32.75, "mean_bond_A_and_coordination": {"Ti": [1.954, 5.5], "La": [2.415, 7.3], "Sb": [1.988, 5.9]}, "framework's_bonds": {"ideal": 48, "lost": 2, "new": 4}, "largest_shift_from_an_ideal_site_A": 0.79, "HSE06_gap_eV": 4.01}}, "notes_on_the_results": {"doubts": ["The rutile cell is partly rebuilt, since its framework has 2 bonds that the ideal phase lacks.", "The functionals end in different forms of the rutile cell, whose framework's bonds number 48 in r²SCAN+rVV10, 44 in PBEsol and 48 in the LDA.", "The α-PbO₂-type cell is partly rebuilt, since its framework has 4 bonds that the ideal phase lacks."]}, "run_times": ["a search with the learned potential PET-MAD, 3 runs (24 atoms): 82 to 123 s each on 16 vCPUs (AMD EPYC).", "PBEsol relaxation in VASP, 14 runs (24 atoms): 84 to 1,021 s each on 16 vCPUs (AMD EPYC, Intel Xeon).", "PBEsol forces on displaced atoms in VASP, 12 runs (24 atoms): 873 to 2,580 s each on 16 vCPUs (AMD EPYC, Intel Xeon).", "r²SCAN+rVV10 relaxation in VASP, 3 runs (24 atoms): 1,021 to 1,312 s each on 16 vCPUs (AMD EPYC, Intel Xeon).", "PBEsol permittivity and Born charges by perturbation theory in VASP, 3 runs (24 atoms): 1,790 to 3,086 s each on 16 vCPUs (AMD EPYC, Intel Xeon).", "r²SCAN+rVV10 forces on displaced atoms in VASP, 10 runs (24 atoms): 541 to 1,339 s each on 16 vCPUs (AMD EPYC, Intel Xeon).", "r²SCAN+rVV10 relaxation under constant forces in VASP (24 atoms): 1,879 s on 16 vCPUs (AMD EPYC).", "r²SCAN+rVV10 levels on a fine mesh in VASP (24 atoms): 569 s on 16 vCPUs (AMD EPYC).", "PBEsol relaxation under constant forces in VASP (24 atoms): 329 s on 16 vCPUs (AMD EPYC).", "PBEsol levels on a fine mesh in VASP, 4 runs (24 atoms): 296 to 486 s each on 16 vCPUs (AMD EPYC).", "LDA relaxation in VASP, 3 runs (24 atoms): 192 to 699 s each on 16 vCPUs (AMD EPYC, Intel Xeon).", "LDA forces on displaced atoms in VASP, 7 runs (24 atoms): 216 to 1,705 s each on 16 vCPUs (AMD EPYC).", "LDA permittivity and Born charges by perturbation theory in VASP (24 atoms): 3,414 s on 16 vCPUs (Intel Xeon).", "LDA relaxation under constant forces in VASP (24 atoms): 415 s on 16 vCPUs (Intel Xeon).", "LDA levels on a fine mesh in VASP (24 atoms): 290 s on 16 vCPUs (AMD EPYC).", "HSE06 single point in VASP, 3 runs (24 atoms): 642 to 870 s each on 32 vCPUs (AMD EPYC).", "dielectric-dependent hybrid single point in VASP (24 atoms): 681 s on 32 vCPUs (Intel Xeon).", "r²SCAN+rVV10 permittivity and Born charges in finite fields in VASP (24 atoms): 3,861 s on 32 vCPUs (AMD EPYC).", "a search with the learned potential PET-MAD (24 atoms): 126 s on 32 vCPUs (AMD EPYC)."]}